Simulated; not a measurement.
{"formula": "BaYMn4P4", "space_group": "P4/mmm", "property": "magnetic ground state among collinear orders", "method": {"name": "r²SCAN", "program": "dft", "known_error": "On metals of V to Ni other than oxides and halides in our tests, it told rightly whether a magnet has a net moment or is an antiferromagnet in 82 of 96, made strong magnets' net moments 14% too large on average, and gave moments to 13 of 22 that have no magnetic order. Its competing phases and elements may have used any of our builds. Put on one zero, their energies agreed within 0.13 meV per atom in nine of ten, but about one magnetic run in fifty ended in another state."}, "notes": ["The moments are spins alone, and a site's is that within a sphere whose radius is about 0.4 of its atom's shortest bond.", "Plain r²SCAN's moments in the antiferromagnetic metals that we tested were about right where the measured ones are large, but 1 to 2 μB too high where those are about 2 μB or less. Plain r²SCAN also gives moments, small or large, to many metals that have no magnetic order.", "r²SCAN's large moments on Mn made several metals' volumes over 5% too large in our tests."], "caution": "Some of these results are doubtful; see the notes after them.", "structure": {"cell": {"a": 3.927, "c": 11.929}, "sites": [["Ba", "1a", 0, 0, 0], ["Y", "1d", 0.5, 0.5, 0.5], ["Mn", "4i", 0, 0.5, 0.276], ["P", "2g", 0, 0, 0.3893], ["P", "2h", 0.5, 0.5, 0.1613]], "relaxed_in": "r²SCAN", "starting_structure": "a calculated one, made by putting other elements into a structure from the Materials Project or the Crystallography Open Database and relaxing it with the learned potential PET-OMat"}, "values": {"magnetic_order": "antiferromagnetic", "kind_of_order_is_decided_in_this_method": true, "net_moment_μB_per_formula_unit": 0.0, "site_moments_μB": {"Mn": [3.33, -3.33]}, "list_of_orders": [{"order": "the ground state's order (spins opposed in all of the Mn–Mn pairs at 2.78 Å, none at 5.35 Å, all at 6.58 Å and none at 6.63 Å)", "energy_meV_per_magnetic_atom": -262}, {"order": "spins opposed in all of the Mn–Mn pairs at 2.78 Å, none at 5.35 Å, none at 6.58 Å and none at 6.63 Å", "energy_meV_per_magnetic_atom": -254}, {"order": "spins opposed in all of the Mn–Mn pairs at 2.78 Å, all at 5.35 Å, all at 6.58 Å and all at 6.63 Å", "energy_meV_per_magnetic_atom": -224}, {"order": "spins opposed in half of the Mn–Mn pairs at 2.78 Å, all at 5.35 Å, none at 6.58 Å and none at 6.63 Å", "energy_meV_per_magnetic_atom": -158}, {"order": "parallel spins", "energy_meV_per_magnetic_atom": 0}]}, "ground_state": {"method": "r²SCAN", "program": "dft", "energy_above_hull_meV_per_atom": 97}, "notes_on_the_results": {"notes": ["By their coarse meshes of k-points, the list's energies can be several meV off.", "Spins are opposed in all of the Mn–Mn pairs at 2.78 Å and in none at 3.93 Å.", "This is the lowest state found from 28 collinear starts. The list's distances and energies, per Mn, are from rougher runs with fewer k-points, on one structure close to the final one. With the two compared states relaxed and with the full k-points, this state lies 195 meV per Mn below parallel spins. The list leaves out further states, from −10.5 up."]}}